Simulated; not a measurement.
{"formula": "CePdPb", "space_group": "P-62m", "property": "Bader charges", "method": {"name": "r²SCAN, with Bader's analysis of the density", "program": "our DFT code", "known_error": "In our tests on over 100 crystals, our DFT code's and VASP's mean charges of an element differed by 0.01 e in the median, and by about 0.3 e at most, in perchlorates, where our DFT code's match a calculation with all the electrons."}, "notes": ["Sites are numbered by element in the order of the structure's list, and are given only where an element's atoms differ by 0.05 e or more.", "A Bader charge is not an oxidation state: in a salt it's usually smaller, and in an alloy it also counts how the atoms share the space.", "Our own script averages the atoms' charges, and gives any maximum of the density on a bond between two like atoms of a non-metal or metalloid to those atoms.", "The values leave out spin–orbit coupling.", "The remaining notes are on the crystal's structure and ground state.", "r²SCAN leaves the 4f electron of trivalent Ce at the Fermi level, which can make an insulator a metal. A partly filled 4f shell has several states in r²SCAN, and a calculation can end in one that is up to 0.1 eV per atom above the lowest.", "r²SCAN can give a metal moments that are too large, or that the real one lacks, and can choose the wrong order."], "caution": "Some of these results are doubtful; see the notes after them.", "values": {"mean_charges_e": null}, "structure": {"cell": {"a": 7.785, "c": 4.185}, "sites": [["Ce", "3f", 0.4118, 0, 0], ["Pd", "1a", 0, 0, 0], ["Pd", "2d", "1/3", "2/3", 0.5], ["Pb", "3g", 0.7448, 0, 0.5]], "relaxed_in": "r²SCAN", "starting_structure": "a calculated one from the Open Quantum Materials Database"}, "ground_state": {"method": "r²SCAN", "program": "our DFT code", "energy_above_hull_meV_per_atom": 0, "magnetic_order": "ferromagnetic", "kind_of_order_is_decided_in_this_method": false}, "notes_on_the_results": {"notes": ["A run for this analysis departs from the ground state's: the energy differs by over 25 meV per atom. So one of the two isn't converged, or they are in different states. For that reason its figures, which follow, don't count as the crystal's values.", "Bader charges, in e, as each element's mean: Ce +1.44, Pd −1.04 and Pb −0.40.", "Where an element's atoms differ, their charges by site are: Pd1 −0.77 and Pd2 −1.17.", "The atoms' regions have mean volumes, in Å³, of: Ce 22.1, Pd 23.8 and Pb 27.4.", "The remaining notes are on the crystal's structure and ground state.", "The magnetic order is undecided, since the states that were compared may fill their orbitals differently.", "Spin–orbit coupling takes the ground state's density of states at the Fermi level from 0.37 to 0.00 per eV per atom."]}, "run_times": {"this_property": ["Our DFT code, r²SCAN single point with Bader charges (9 atoms, 588 k-points, spin-polarised): 2.5 min on 16 vCPUs (AMD EPYC)."]}}